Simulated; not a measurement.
{"formula": "Pd12CuAu3", "space_group": "P4/mmm", "property": "relaxed structure and formation energy", "method": {"name": "r²SCAN", "program": "dft", "known_error": "On alloys and other crystals with few anions or none in our tests, it missed measured formation enthalpies by 0.05 eV per atom and volumes by 1.5% on average. Its competing phases and elements may have used any of our builds. Put on one zero, their energies agreed within 0.13 meV per atom in nine of ten, but about one magnetic run in fifty ended in another state."}, "notes": ["A learned potential took the relaxation's first steps, and DFT finished it. No distortion of lower symmetry was looked for, except any that an order of spins or orbitals brings, so the crystal may be unstable against one.", "The values with spin–orbit coupling rest on a further run, with no atom moved and the spins started along c. All the others leave it out.", "The hull is built from a list of measured and predicted phases of these elements, in the same method. Most of those were relaxed by a learned potential and then loosely by DFT, which in a few left the potential's cell as it was.", "In our tests the cohesive energies of 22 transition metals missed by 0.4 eV per atom on average, and a compound carries its elements' errors in proportion.", "The states at the Fermi level are averaged over about 0.1 eV.", "A label such as Pd1 counts that element's sites, in the structure's order.", "The formation energy is relative to fcc Pd (ferromagnetic in r²SCAN, unlike the real metal; the moments lower that metal by about 10 meV per Pd atom), fcc Cu and fcc Au.", "Our list of phases has no other structure of this formula, so none was compared."], "caution": "Some of these results are doubtful; see the notes after them.", "structure": {"cell": {"a": 3.937, "c": 15.696}, "sites": [["Pd", "1a", 0, 0, 0], ["Pd", "1b", 0, 0, 0.5], ["Pd", "2g", 0, 0, 0.2445], ["Pd", "4i", 0, 0.5, 0.1171], ["Pd", "4i", 0, 0.5, 0.3724], ["Cu", "1c", 0.5, 0.5, 0], ["Au", "1d", 0.5, 0.5, 0.5], ["Au", "2h", 0.5, 0.5, 0.245]], "relaxed_in": "r²SCAN", "before_relaxation": {"source": "a calculated one from the Alexandria database", "space_group": "P4/mmm", "cell": {"a": 3.981, "c": 15.895}, "sites": [["Pd", "1a", 0, 0, 0], ["Pd", "1b", 0, 0, 0.5], ["Pd", "2g", 0, 0, 0.2447], ["Pd", "4i", 0, 0.5, 0.1175], ["Pd", "4i", 0, 0.5, 0.3725], ["Cu", "1c", 0.5, 0.5, 0], ["Au", "1d", 0.5, 0.5, 0.5], ["Au", "2h", 0.5, 0.5, 0.2452]]}}, "values": {"formation_energy_eV_per_atom": -0.056, "energy_above_hull_meV_per_atom": 1, "cohesive_energy_eV_per_atom": 4.02, "band_gap_eV": 0.0, "states_at_fermi_level_per_eV_per_atom": 1.07, "unenhanced_sommerfeld_coefficient_mJ_per_K2_per_mol_of_atoms": 2.51, "density_g_per_cm3": 13.18, "volume_Å3_per_atom": 15.21, "magnetic_order": "ferromagnetic", "kind_of_order_is_decided_in_this_method": false, "net_moment_μB_per_formula_unit": 2.4, "formation_energy_with_spin_orbit_eV_per_atom": -0.062, "band_gap_with_spin_orbit_eV": 0.0, "dimensions_of_bonding": 3, "is_polar": false, "nearest_neighbours_Å": {"Pd–Cu": 2.69, "Pd–Pd": 2.69, "Pd–Au": 2.78}, "neighbours": {"Pd1": "8 Pd at 2.69 Å and 4 Cu at 2.78 Å [cuboctahedron]", "Pd2, Pd3 and Pd5": "4 Au at 2.78 to 2.81 Å and 8 Pd at 2.78 to 2.81 Å [cuboctahedron]", "Pd4": "8 Pd (2 at 2.69, 4 at 2.78 and 2 at 2.81 Å), 2 Cu at 2.69 Å and 2 Au at 2.81 Å [cuboctahedron]", "Cu": "12 Pd (8 at 2.69 and 4 at 2.78 Å) [cuboctahedron]", "Au1 and Au2": "12 Pd at 2.78 to 2.81 Å [cuboctahedron]"}, "shortest_distances_of_other_pairs_Å": {"Cu–Au": 3.85, "Cu–Cu": 3.94, "Au–Au": 3.94}, "lowest_mixture_of_other_formulas": [{"formula": "Pd3Au", "space_group": "Pm-3m", "share_of_atoms": 0.75, "formation_energy_eV_per_atom": -0.055, "structure_is_from": "the Materials Project"}, {"formula": "PdCu", "space_group": "Pm-3m", "share_of_atoms": 0.125, "formation_energy_eV_per_atom": -0.124, "structure_is_from": "the Materials Project"}, {"formula": "Pd", "share_of_atoms": 0.125}], "energy_above_that_mixture_meV_per_atom": 1}, "notes_on_the_results": {"notes": ["The relaxed crystal is itself among the listed phases, one from Alexandria.", "The magnetic order is undecided, since the lowest states are too close to rank with confidence. DFT often gives a metal weak moments that the real one lacks, so this one's may not be real.", "Its states at the Fermi level have no value with spin–orbit coupling, since the ground state and the further runs with it and without it don't all have the same net moment, which may or may not be the coupling's doing."]}, "run_times": {"relaxation_and_ground_state": ["The learned potential PET-MAD, first guess at the structure, which DFT may not use (16 atoms): 11 s on 4 vCPUs (AMD EPYC).", "r²SCAN single point, 2 runs (16 atoms): 20 s (32 k-points, spin-polarised) and 23 s (243 k-points, light settings) on 4 vCPUs (Intel Xeon).", "r²SCAN single point, 12 runs (16 atoms): from 21 s (243 k-points, spin-polarised, light settings) to 66 s (864 k-points, spin-polarised) on 16 vCPUs, summing to 6.0 min.", "r²SCAN relaxation, 4 runs (16 atoms, 5 steps): from 19 s (196 k-points, spin-polarised) to 95 s (864 k-points, spin-polarised) on 16 vCPUs (Intel Xeon), summing to 3.5 min.", "r²SCAN single point with band energies (16 atoms, 864 k-points, bands at 111 k-points, spin-polarised): 43 s on 16 vCPUs (Intel Xeon).", "r²SCAN single point with density of states, 2 runs (16 atoms, 98 k-points, 784-point k-mesh for the density of states, spin-polarised): 36 to 51 s each on 16 vCPUs (Intel Xeon).", "r²SCAN+SOC single point with density of states (16 atoms, 98 k-points, 784-point k-mesh for the density of states): 3.6 min on 16 vCPUs (Intel Xeon).", "Together these used 4.1 vCPU-hours."]}}